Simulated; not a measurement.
{"material": "amorphous Ge₃₃In₁₁Te₅₆", "nominal_atomic_percent": {"Ge": 33.0, "In": 11.0, "Te": 56.0}, "how_its_cells_were_made": "A learned potential (a NEP) cooled 6 melts of about 100 atoms (starting temperature 1200 K) at 0.7 to 6.3 K/ps, under 0.3 GPa, and another, PET-MAD, annealed them. VASP, in r²SCAN+rVV10 without spin, then relaxed each glass's atoms and volume at 0 K. The melts were cooled under a load, which was chosen to bring six trial glasses near their measured densities. So fast a quench leaves more disorder than a real glass has, and the composition may really crystallise or unmix.", "cell": "Number 2 of 6. One cell's values scatter about the glass's.", "atoms_in_the_cell": {"Ge": 33, "In": 12, "Te": 56}, "structure": {"method": "A learned potential's quench, last relaxed in r²SCAN+rVV10 by our DFT code.", "cubic_cell_side_angstrom": 14.762, "positions_angstrom": {"Ge": [[6.94, 0.21, 9.12], [0.34, 12.54, 10.37], [12.1, 14.04, 3.73], [11.55, 6.41, 1.18], [11.92, 6.87, 5.44], [5.96, 5.49, 11.78], [5.6, 14.51, 3.88], [0.31, 11.08, 4.73], [13.06, 9.55, 1.91], [3.18, 5.24, 11.02], [10.54, 3.36, 3.1], [7.99, 8.52, 13.29], [12.7, 7.02, 9.18], [5.1, 6.4, 6.85], [7.07, 12.67, 12.63], [9.56, 6.09, 11.02], [4.15, 0.19, 10.23], [7.46, 12.61, 8.49], [4.78, 8.9, 13.84], [13.58, 5.82, 12.36], [7.41, 2.27, 11.05], [14.38, 0.02, 6.46], [2.04, 11.42, 8.8], [1.22, 1.88, 9.03], [11.27, 2.69, 13.78], [2.68, 12.01, 1.61], [4.63, 2.61, 8.57], [7.97, 12.88, 4.82], [8.8, 2.46, 4.81], [12.84, 10.18, 11.83], [8.72, 9.06, 5.29], [12.39, 2.8, 6.18], [2.81, 4.48, 14.62]], "In": [[13.6, 13.54, 14.06], [4.59, 4.18, 2.92], [1.47, 7.92, 1.77], [2.24, 2.07, 5.54], [1.42, 7.66, 7.2], [8.37, 6.63, 4.03], [10.64, 13.88, 11.43], [8.95, 6.8, 8.45], [1.03, 2.74, 13.53], [3.87, 14.69, 14.09], [4.58, 10.59, 5.57], [9.43, 14.33, 1.05]], "Te": [[9.12, 5.06, 1.63], [11.0, 8.76, 8.38], [4.24, 2.02, 12.23], [9.38, 11.88, 6.92], [2.68, 6.75, 13.23], [5.01, 11.78, 8.09], [8.36, 4.43, 12.67], [10.64, 0.7, 5.76], [10.6, 8.79, 2.12], [6.6, 4.41, 9.26], [13.82, 12.08, 2.0], [6.99, 8.4, 7.28], [3.47, 7.93, 5.22], [5.31, 3.79, 0.27], [6.59, 8.09, 11.16], [7.56, 1.28, 2.68], [12.66, 5.05, 3.47], [4.49, 12.69, 12.03], [10.47, 7.79, 12.87], [12.73, 0.99, 12.29], [12.99, 12.65, 5.9], [8.55, 11.61, 10.71], [3.76, 9.48, 1.69], [2.68, 9.68, 10.83], [6.31, 4.8, 4.99], [9.49, 1.12, 9.59], [3.55, 1.53, 3.18], [10.93, 12.43, 13.91], [6.22, 1.31, 6.81], [1.17, 0.34, 0.36], [12.52, 12.19, 9.82], [0.38, 11.43, 12.79], [13.44, 4.12, 14.56], [13.31, 1.35, 8.47], [6.84, 10.47, 3.89], [9.97, 5.14, 6.35], [0.14, 10.12, 7.38], [2.9, 4.22, 7.16], [5.2, 13.22, 1.36], [14.16, 8.27, 14.66], [14.49, 8.26, 10.57], [2.76, 12.45, 4.32], [10.0, 12.38, 3.1], [3.41, 7.48, 9.32], [0.6, 4.14, 11.01], [13.96, 5.82, 7.14], [14.34, 1.74, 4.43], [11.61, 1.42, 1.41], [7.24, 10.76, 14.47], [6.61, 7.34, 0.38], [1.93, 5.16, 2.33], [11.78, 4.76, 10.41], [1.36, 0.09, 11.09], [14.39, 8.34, 3.89], [7.77, 0.28, 13.53], [2.1, 14.52, 7.24]]}}, "density": {"method": "The volume that VASP's r²SCAN+rVV10 gave after the learned potential's quench.", "known_error": "It was about 4% under the measured density in 32 chalcogenide glasses and films.", "g_per_cm3": 5.64}, "thermal_conductivity": {"method": "Calculated by the harmonic theory of Allen and Feldman, in r²SCAN+rVV10 without spin, by our plane-wave PAW DFT code. That relaxed the cell's atoms again at its volume, to 0.003 eV/Å, and found its force constants by perturbation theory, at 300 eV and Γ. They were interpolated to 4×4×4 wavevectors, with the long-ranged forces of the Born charges. A mode's diffusivity sums its couplings to the others by the heat flux, and we gave that sum's delta function a Gaussian's standard deviation of 0.31 meV, which is four spacings of the lower half of the modes. The modes have Bose–Einstein statistics, and the structure is frozen at every temperature. Anharmonicity, the long free paths of sound waves, any electrons' heat and a film's interfaces are left out.", "known_error": "It usually reads low, and it failed its check on changes. For about 35 chalcogenide glasses and films at room temperature, it gave a median of about 0.75 of the measured value, and 0.6 to 1.15 for eight in ten. Most bulk selenides read about 0.7, as did Ge₂Sb₂Te₅, the best-measured film, while one laboratory's films and two Te-rich glasses mostly read high. It followed the changes among bulk Ge–Ga–Se glasses, but among like tellurides it did worse than assuming none. Other temperatures are unchecked, and many such glasses soften or crystallise below 600 K.", "at_300_k_w_per_m_k": 0.158, "along_x_y_and_z_at_300_k_w_per_m_k": [0.163, 0.158, 0.154], "by_temperature_w_per_m_k": {"100 K": 0.147, "150 K": 0.154, "200 K": 0.156, "250 K": 0.157, "300 K": 0.158, "400 K": 0.159, "500 K": 0.159, "600 K": 0.159}}, "dielectric_response": {"method": "Perturbation theory in r²SCAN+rVV10 by our DFT code, on one shifted k-point, with the ions' part from the harmonic modes at Γ. One soft mode can dominate that part in a cell.", "known_error": "These weren't checked against measurements, and defect levels in a quenched cell's gap can inflate them. In 99 chalcogenide cells the electronic constant was a median 6% above that of a method in VASP, and the static one 9%. In this cell, the program warned that the k-points may be too few for this response.", "electronic_dielectric_constant": 17.2, "static_dielectric_constant": 29.6, "mean_born_charges_e": {"Ge": 2.17, "In": 3.24, "Te": -1.97}}, "notes_on_the_results": {"remarks": ["5 of the 6 melts showed Bragg peaks at first, and ended amorphous only when cooled again, faster."]}, "run_times": ["r²SCAN+rVV10 relaxation, perturbation theory with a field and Allen–Feldman sums in our DFT code (101 atoms): 2,969 s on 16 vCPUs (AMD EPYC)."]}